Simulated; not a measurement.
{"fragment": "Al(CH3)2Cl2", "formula": "AlC2H6Cl2", "face": "NiAl(110)", "about": "Part of a network of reactions for the thermal atomic layer deposition of NiAl on itself. The slab was cut from the crystal at rev-vdW-DF2's lattice (a = 2.881 Å), and is 6.2 Å thick, with its lowest 50% of atoms held and Al and Ni outermost. In rev-vdW-DF2 it had the lowest surface energy of 8 endings of 5 low-index faces that aren't polar, each in its smallest cell, at chemical potentials midway between those of the film's equilibria with its two neighbouring solids. In rev-vdW-DF2's tests of this slab with Cl, CO and an adatom, a finer k-mesh than the energies' moved an energy of adsorption by up to 0.02 eV (1.2%), a wider cell (where the site was the same) by 0.01 eV (1.1%), and more held layers by 0.04 eV (2.9%), where the percentages are of those energies' mean size.", "method": "Plane-wave PAW DFT. rev-vdW-DF2 made the structures and vibrations, from starts that learned potentials proposed, and r²SCAN+rVV10, optB88-vdW and RPBE are single points on those structures. optB88-vdW is close kin to rev-vdW-DF2, so their agreement shows little, and RPBE has no dispersion, so it binds large fragments too weakly. A star marks what is adsorbed. Each fragment is alone in its cell on a clean face, where a film that grows is crowded and rough. Energies are electronic, with no zero-point energy unless they say so. The slab is Al32Ni32, with its lowest 32 atoms held, in a cell of 0.94 nm² by 25 Å, with a dipole correction. Its k-mesh is 2×2 shifted for structures and 3×3 for energies, which are extrapolated from a Gaussian smearing of 0.2 eV. Each energy had a search for lower electronic states. rev-vdW-DF2's also tested for a magnet, and the other methods have spin only where it found one. Free molecules and solids were relaxed in rev-vdW-DF2 too, in cells and meshes of their own, and each method has one cutoff for them and the slab. Atoms count as bonded within 1.22 times the sum of their covalent radii plus 0.1 Å, and hollows of different stacking aren't told apart. Wavenumbers are with the slab held still, so by the reduced mass the stretch of a bond to one of its atoms is too low, by up to about half where that atom is much the lighter.", "search": "The learned potential PET-MAD relaxed 112 starts, which were made by docking it at random sites. It then tried 96 changes to the lowest. Another learned potential relaxed 144 more starts. DFT relaxed 5 of the proposed structures.", "known_errors": ["Against 9 binding energies of H, O and small molecules on Ru, Rh and Ir, derived from measurements, the mean absolute error was 0.33 eV (29% of the mean size) in rev-vdW-DF2, 0.49 (43%) in r²SCAN+rVV10, 0.33 (29%) in optB88-vdW and 0.29 (25%) in RPBE. In rev-vdW-DF2, all of them were too strong. RPBE's error is mostly that of NH₃ and two alkanes, which it binds too weakly or not at all. In rev-vdW-DF2, 7 differences between them of over 0.2 eV (0.61 on average) were 25% off, and 100% had the right sign. So rev-vdW-DF2 missed our pass mark (0.2 eV and 25%, with differences under 50% off and 85% right in sign). Trends between faces are barely tested. No measured case had a halogen, a precursor or a large ligand, or was on Mo or a compound.", "In all 26 whole reactions that were checked against tabulated enthalpies (of metal halides, carbonyls and RuO₄), all four methods put the way from the gaseous precursor to the film too far uphill, by a mean 1.6 to 1.9 eV a molecule (47% to 57% of the mean size). Their spread doesn't show this error, and how it's shared among the steps is unknown.", "A random 75 early fragments were searched again, about three times as hard and from another seed. In rev-vdW-DF2 that found a state over 0.1 eV lower (3% of a mean formation energy) in 6 of them, by at most 0.8 eV. The larger ones among them had had about 50 to 65 starts on PET-MAD, where later ones have 112."], "first_starts_that_became_something_else_on_PET-MAD": {"Al(CH3)2Cl* + Cl*": 64, "Al(CH3)2* + 2 Cl*": 5, "Al(CH3)Cl2* + CH3*": 1}, "formation_energy_eV": {"reaction": "Al(solid) + 2 CH4(g) + 2 HCl(g) → Al(CH3)2Cl2* + 2 H2(g)", "rev-vdW-DF2": -2.0, "r²SCAN+rVV10": -2.03, "optB88-vdW": -2.42, "RPBE": -0.83, "range": "1.59 eV, 87% of their mean size (0.42 eV without RPBE)", "signs": "agree"}, "in_rev-vdW-DF2": {"bonded": "Cl to 1 Al (×2)", "bonds_to_the_slab_Å": {"Cl10–Al(s)": [2.42], "Cl11–Al(s)": [2.43]}, "own_bonds_Å": {"Al1–C2": 1.95, "Al1–C6": 1.95, "Al1–Cl10": 2.32, "Al1–Cl11": 2.32}, "bader_charge_e": -0.88, "bader_charges_e": {"Al1": 2.29, "C2": -0.71, "C6": -0.72, "Cl10": -0.86, "Cl11": -0.86}, "work_function_eV": {"clean": 4.89, "with_it": 5.03}, "largest_move_of_a_slab_atom_Å": 0.18, "wavenumbers_cm-1": "33 37 41 48 86 95 99 110 131 132 160 188 192 297 307 562 593 615 677 700 706 1171 1188 1387 1391 1403 1405 2905 2932 2978 3000 3004 3012", "poses_and_their_eV_above_it_on_the_structures_mesh": [["Cl to 1 Al (×2)", 0.0], ["Cl to 1 Al (×2)", 0.02], ["Cl to 1 Ni; Cl to 1 Al", 0.14], ["Cl to 1 Ni (×2)", 0.29]], "structure_Å": "Al1 0.00 0.00 3.82; C2 0.80 -0.56 5.50; H3 0.09 -1.14 6.11; H4 1.69 -1.19 5.34; H5 1.11 0.30 6.10; C6 -1.58 1.12 3.58; H7 -2.48 0.67 4.03; H8 -1.79 1.27 2.50; H9 -1.44 2.12 4.03; Cl10 1.72 0.92 2.58; Cl11 -0.30 -1.93 2.58; Al(s) 1.42 0.76 0.17; Al(s) -0.26 -1.60 0.18"}, "run_times": ["a search for a fragment's poses with the learned potential PET-MAD (75 atoms): 398 s on 16 vCPUs (AMD EPYC).", "relaxations with a learned potential, and not DFT (75 atoms): 19 s on one shared H100.", "rev-vdW-DF2 relaxation of a slab, 6 runs (64 to 75 atoms): 23 to 180 s each on 16 vCPUs (AMD EPYC).", "rev-vdW-DF2 single point on a slab, with a search for lower electronic states, 3 runs (64 to 75 atoms): 12 to 273 s each on 16 vCPUs (AMD EPYC).", "r²SCAN+rVV10 single point on a slab, with a search for lower electronic states, 2 runs (64 to 75 atoms): 68 to 155 s each on 16 vCPUs (AMD EPYC).", "optB88-vdW single point on a slab, with a search for lower electronic states, 2 runs (64 to 75 atoms): 25 to 58 s each on 16 vCPUs (AMD EPYC).", "RPBE single point on a slab, with a search for lower electronic states, 2 runs (64 to 75 atoms): 17 to 45 s each on 16 vCPUs (AMD EPYC).", "rev-vdW-DF2 force constants of an adsorbate by finite differences in the DFT code, 2 runs (75 atoms): 420 to 496 s each on 16 vCPUs (AMD EPYC)."]}